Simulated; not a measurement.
{"formula": "NaTl3Ce2Se6", "space_group": "C2/m", "property": "spin–orbit splittings at the band edges", "method": {"name": "r²SCAN with spin–orbit coupling", "program": "dft", "known_error": "In our tests on 11 semiconductors with no atom heavier than tellurium, r²SCAN's split-off energies were typically 5% under the measured ones (in Carrier and Wei, arXiv:cond-mat/0403409), while its gaps are usually too narrow, and its spin splittings have had only one test against measurement (Sakano et al., arXiv:1205.3005)."}, "notes": ["The bands, and so the gap, were made self-consistent with spin–orbit coupling, with no atom moved.", "The crystal has an inversion, which with time reversal keeps every level twofold, so no band's spins are split.", "Coordinates of k are in the reciprocal axes of the conventional cell.", "The remaining notes are on the crystal's structure and ground state.", "r²SCAN leaves the 4f electron of trivalent Ce at the Fermi level, which can make an insulator a metal. A partly filled 4f shell has several states in r²SCAN, and a calculation can end in one that is up to 0.1 eV per atom above the lowest.", "Without spin–orbit coupling, a narrow gap in r²SCAN+rVV10 of a compound of Sb, Te, Hg or Tl can be too wide as well as too narrow."], "caution": "The crystal's structure or ground state is in some doubt; see the notes after the results.", "values": {"r²SCAN_gap_without_the_coupling_eV": 0.64, "r²SCAN_gap_with_the_coupling_eV": 0.56, "valence_top_at": "zone-boundary point k = (0, 0, 0.5)", "conduction_bottom_at": "near k = (0.13, 0.04, −0.17)", "valence_spin_splitting_meV": 0, "valence_spin_splitting_coefficient_α_eV_Å": 0, "conduction_spin_splitting_meV": 0, "conduction_spin_splitting_coefficient_α_eV_Å": 0}, "structure": {"cell": {"a": 7.332, "b": 12.661, "c": 7.937, "beta": 107.54}, "sites": [["Na", "2a", 0, 0, 0], ["Tl", "2d", 0, 0.5, 0.5], ["Tl", "4h", 0, 0.1583, 0.5], ["Ce", "4g", 0, 0.3323, 0], ["Se", "4i", 0.2846, 0, 0.7968], ["Se", "8j", 0.2493, 0.1778, 0.2152]], "relaxed_in": "r²SCAN+rVV10", "starting_structure": "a calculated one from the Alexandria database"}, "ground_state": {"method": "r²SCAN+rVV10", "program": "dft", "energy_above_hull_meV_per_atom": 6, "magnetic_order": "none"}, "notes_on_the_results": {"notes": ["Without the coupling, neither edge is a threefold level that lies clear of the other bands, so no split-off energy is given.", "The remaining notes are on the crystal's structure and ground state.", "Its Ce comes out tetravalent, with no moment, which is doubtful in a compound without N, O, F or Cl: in our tests Ce was trivalent in all 30 such compounds that had a gap and a measured structure, though most of their formulas ask for that. So the real crystal, if it exists, may have moments on Ce, and then a narrower gap or none, whatever the method's usual error."]}, "run_times": {"this_property": ["r²SCAN single point, 2 runs (12 atoms): 13 s (24 k-points) and 33 s (5×5×5 k-mesh) on 4 vCPUs (Intel Xeon).", "r²SCAN single point with band energies, 2 runs (12 atoms, 84 k-points): 11 s (bands at 26 k-points) and 22 s (bands at 135 k-points) on 16 vCPUs (Intel Xeon).", "r²SCAN+SOC single point with band energies (12 atoms, 45 k-points, with a search for the band edges over many further k-points): 24 s on 16 vCPUs (Intel Xeon).", "Together these used 18 vCPU-minutes."]}}